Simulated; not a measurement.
{"property": "capture of carriers at a defect's level", "host": "α-Al₂O₃", "formula": "Al2O3", "space_group": "R-3c", "defect": "Ca on a site of Al next to F on a site of O", "symbol": "Ca_Al–F_O", "level": "(-1/-2)", "series": ["Capture at the levels of Ca_Al–F_O in α-Al₂O₃", "Capture at the (-1/-2) level of Ca_Al in α-Al₂O₃, alone and with a neighbouring defect", "Capture at the (-1/-2) level of F_O in α-Al₂O₃, alone and with a neighbouring defect"], "method": "Every value is calculated by DFT, and not measured, in our plane-wave PAW DFT code. Each is under its method's name: the screened hybrid HSE06; DD-r²SCAN, which is r²SCAN with a share of 1/ε∞ = 0.322 of unscreened exact exchange; the middle-range hybrid HISS; or plain r²SCAN, whose gap is too narrow. The cell has 190 sites, on r²SCAN's lattice, with one mean-value k-point and smooth cutoffs centred on 510 eV (HSE06 and HISS) and 570 eV (DD-r²SCAN and r²SCAN). Each charge's start came from a search of many sites, shapes and spins in r²SCAN and HSE06, on an earlier build. HSE06 relaxed those starts. To find two states that a downhill path joins, one charge's structure is then given the other charge and relaxed. Each method relaxed both states at those spins, and followed each along the line through the minima, with closed shells kept unpolarised. Lower electronic states were searched for at both minima's structures, and not at the other points. The points take a looser SCF tolerance than the default, which moved a test's energy by under 0.2 meV. Where the carrier leaves its orbital on the defect, the difference of the two curves is extended as a straight line. Levels have Kumagai and Oba's correction (Phys. Rev. B 89, 195205), and count from that method's own band edges. The ions beyond the cell are added, as a second vibration that a point charge displaces, to the relaxation energies, Huang–Rhys factors, light, barriers and cross-sections. Cross-sections follow Alkauskas, Yan and Van de Walle (Phys. Rev. B 90, 075202), on each method's anharmonic curves. All take HSE06's electron–phonon coupling with the bands within 26 meV of the edge, uncorrected for the cell's charge, and a point charge's Sommerfeld factor at HSE06's harmonic mean mass. That analysis is by our own code. There is no spin–orbit coupling, dispersion term, vibrational entropy or narrowing of the gap by vibrations.", "lab_check": {"result": "This kind missed most of the marks that were set before it was compared with measurements. Only its levels passed. The figures are HSE06's, mostly for Si, Ge and GaN, and no gate oxide or silicon nitride was checked.", "levels": "Passed in HSE06 and DD-r²SCAN, and missed in the other two. 55 of 57 were found, and missed by 0.13 eV on average (10% of the gap), and by up to 0.67. DD-r²SCAN's missed by 0.13, HISS's by 0.18 and r²SCAN's by 0.28. Differences within a host missed by 0.14 eV, which is 90% of their mean size, though those over 0.2 eV had the right sign in 93% of pairs. The only three in oxides (Ga₂O₃ and ZnO) were all about 0.4 eV too shallow (34 to 71% of their depth). HSE06's gaps of GaN and AlN are 8% too narrow, and the other hybrids' 5 to 16% too wide. Oxides' gaps may be further off.", "relaxation_energies": "Missed. 20 were too large by 0.17 eV on average (53% of the measured mean), as an offset and not a factor, and the other hybrids' were larger still. In GaN about 0.07 eV of that comes from how the measured ones are defined. Changes within a host were good to 28%, and those over 0.1 eV had the right sign in 96% of pairs. Ten phonon energies were 37% too low, largely as they leave out the ions beyond the cell.", "light": "Missed. All 16 energies were too low, by 0.45 eV on average (17%; DD-r²SCAN's missed by 12% and HISS's by 11%) and by up to 1.3 in ZnO, though changes over 0.2 eV within a host all had the right sign. Ten widths in GaN were within 11% on average, but their order was unreliable.", "cross_sections": "Missed badly. 30 of 44 got a value. The 16 that release under three times their relaxation energy were off by a median factor of 10, and by up to 10⁵. The other 14 were off by a median factor of about 6,000, and by up to 10¹⁰ or more, nearly all too low, as were all 7 at attractive centres.", "barriers": "Missed. The cross-sections' own had a value for only 11, which missed by 0.02 eV on average, or as much as their size. Of the 16 classical barriers on the curves, 8 were under 0.1 eV, and the rest were 0.12 to 2.3 eV. So a high barrier or a small cross-section here doesn't show that the real capture is slow."}, "known_error": "A random sample, of 69 levels of 25 defects, was repeated in HSE06 in a cell about twice as large, at one k-point. In gaps over 2 eV the levels moved by 0.3% of the gap on average, the relaxation energies by 1.5% of their mean and the barriers by 5% of theirs. In narrower gaps those were 1.3%, 7% and 27%, the last mostly in a few cases. Cross-sections typically moved under twofold, but at worst by over 10⁵ (in Ge). By the later, fuller set of those repeats, about one in nine distances between the minima, and one in seven Huang–Rhys factors, moved by 10% or more. Searching 26 crossings in all coordinates changed their barriers by about 20% of their mean, and lowered 5 by over 0.1 eV. In a small cell, VASP's HSE06 repeated 172 sums of the two relaxation energies to 0.3% of their mean in the wider gaps, and to 0.5% in the narrower. In one more it ended in another electronic state, and was 55% higher. A barrier that rests on an extended curve is rough. Searching 61 defects again, with three times the random moves, found a lower state at 7 of their 183 stable charges (4%).", "definitions": "Q is the mass-weighted distance along the straight line from the higher charge's minimum (x = 0) to the lower's (x = 1). A charge's relaxation energy is its energy at the other's structure above its own minimum. Its phonon energy is from the cell's curvature along Q about that minimum, and its Huang–Rhys factor counts the phonons in its relaxation. A barrier on the curves is the least classical energy at which the two states meet, with the carrier at its band's edge. Tunnelling or a crossing off the line can make a real activation energy far lower, and a repulsive centre's field adds to it. Marcus's is (released − λ)²/4λ, for the mean relaxation energy λ, where the two are within twofold. A capture is inverted if it releases more than the final charge's relaxation energy. Light's energies are vertical ones, between the level and that band's edge. They're given where they lie in the gap and both charges keep the carrier on the defect, and don't show that it glows. A width is at half height, for a Gaussian. It takes one vibration along the line for all those in the cell, and so is narrower than they would give wherever soft and stiff ones both take part. A cross-section is for direct capture by many phonons alone, into one final structure, and is the coefficient over √(3kT/m), with the density-of-states mass. It leaves out capture through excited or hydrogen-like states, other vibrations, Auger capture and light, so a real one can be far larger. The carrier is taken to be in its band, though many oxides trap holes by themselves. A host's atom between the sites, with an empty site beside it, has sometimes just swung aside by about 1 Å, with its bonds whole. A small v is a vacancy.", "notes_with_values_in_HSE06_unless_they_name_another_method": ["Some of these results are doubtful; see the notes after them."], "band_gap_eV": {"HSE06": 8.11, "DD-r²SCAN": 10.15, "HISS": 9.45, "r²SCAN": 7.15}, "level_above_valence_band_eV": {"HSE06": 7.15, "DD-r²SCAN": 8.45, "HISS": 7.97, "r²SCAN": 6.45}, "distance_between_the_minima_u½Å": {"HSE06": 3.57, "DD-r²SCAN": 3.65, "HISS": 3.63, "r²SCAN": 3.58}, "longest_move_of_an_atom_Å": {"HSE06": 0.62, "DD-r²SCAN": 0.63, "HISS": 0.62, "r²SCAN": 0.62}, "part_of_each_relaxation_energy_from_ions_beyond_the_cell_eV": 0.39, "states": [{"charge": -1, "net_spin_μB": 1, "structure_in_HSE06": "One F lies 0.91 Å from a 4-fold site of O, with 2 Al at 1.72 to 2.23 Å and 1 Ca at 2.09 Å. One Ca lies 0.35 Å from a 6-fold site of Al, with 5 O at 2.08 to 2.36 Å and 1 F at 2.09 Å. Those two atoms are 2.09 Å apart.", "relaxation_energy_eV": {"HSE06": 2.33, "DD-r²SCAN": 2.47, "HISS": 2.48, "r²SCAN": 2.3}, "phonon_energy_meV": {"HSE06": 37, "DD-r²SCAN": 39, "HISS": 39, "r²SCAN": 37}, "Huang_Rhys_factor": {"HSE06": 55.0, "DD-r²SCAN": 57.0, "HISS": 57.0, "r²SCAN": 55.0}}, {"charge": -2, "net_spin_μB": 0, "structure_in_HSE06": "One F lies between the sites, with 2 Al at 1.79 to 2.03 Å, 1 Ca at 2.17 Å and 3 O at 2.19 to 2.27 Å. One Ca lies 0.34 Å from a 6-fold site of Al, with 5 O at 2.11 to 2.41 Å and 1 F at 2.17 Å. A 4-fold site of O is empty, 1.47 Å from the F and 1.58 Å from the Ca. Those two atoms are 2.17 Å apart.", "relaxation_is_a_rough_one_from_an_extended_curve_in": "r²SCAN", "relaxation_energy_eV": {"HSE06": 1.74, "DD-r²SCAN": 1.93, "HISS": 2.0, "r²SCAN": 1.69}, "phonon_energy_meV": {"HSE06": 39, "DD-r²SCAN": 40, "HISS": 41, "r²SCAN": 39}, "Huang_Rhys_factor": {"HSE06": 38.0, "DD-r²SCAN": 42.0, "HISS": 43.0, "r²SCAN": 37.0}}], "electron_capture": {"reaction": "Ca_Al–F_O(-1) + e⁻ → Ca_Al–F_O(-2)", "centre": "repulsive", "energy_released_eV": {"HSE06": 0.97, "DD-r²SCAN": 1.69, "HISS": 1.47, "r²SCAN": 0.7}, "barrier_on_the_curves_eV": {"DD-r²SCAN": 0.01, "HISS": 0.06}, "Marcus's_barrier_eV": {"HSE06": 0.14, "DD-r²SCAN": 0.03, "HISS": 0.07, "r²SCAN": 0.21}, "absorbed_light_that_frees_the_carrier_eV": {"HSE06": 3.3, "DD-r²SCAN": 4.16, "HISS": 3.96, "r²SCAN": 3.0}, "direct_multiphonon_cross_section_at_300_K_cm²": {"HSE06": 2.6e-17, "DD-r²SCAN": 2e-15, "HISS": 5e-16, "r²SCAN": 1.3e-18}, "its_range_among_the_hybrids_in_decades": 1.9, "in_HSE06": {"coupling_eV_per_u½Å": 0.13, "coupling_taken_at": "Ca_Al–F_O(-2)", "Sommerfeld_factor_at_300_K": 0.011, "coefficient_at_300_K_cm³_per_s": 4.8e-10, "cross_section_cm²": {"150 K": 1.6e-18, "450 K": 1.1e-16}, "its_activation_energy_near_300_K_eV": 0.1}}, "hole_capture": {"reaction": "Ca_Al–F_O(-2) + h⁺ → Ca_Al–F_O(-1)", "centre": "attractive", "energy_released_eV": {"HSE06": 7.15, "DD-r²SCAN": 8.45, "HISS": 7.97, "r²SCAN": 6.45}, "barrier_on_the_curves_eV": {"HSE06": "over 2.5", "DD-r²SCAN": "over 2.5", "HISS": "over 2.5", "r²SCAN": "over 2.5"}, "Marcus's_barrier_eV": {"HSE06": "over 2.5", "DD-r²SCAN": "over 2.5", "HISS": "over 2.5", "r²SCAN": 2.48}, "emitted_light_eV": {"HSE06": 4.82, "DD-r²SCAN": 5.99, "HISS": 5.49, "r²SCAN": 4.15}, "its_width_at_0_K_eV": {"HSE06": 0.77, "DD-r²SCAN": 0.78, "HISS": 0.79, "r²SCAN": 0.76}, "doubts_on_the_cross_section": "In HSE06 the capture releases over three times its relaxation energy, where one vibration gives far too little, and other routes usually take over. An attractive centre often captures much faster through its hydrogen-like states.", "direct_multiphonon_cross_section_at_300_K_cm²": {"HSE06": "under 1e-24", "DD-r²SCAN": "under 1e-24", "HISS": "under 1e-24", "r²SCAN": "under 1e-24"}, "in_HSE06": {"coupling_eV_per_u½Å": 0.011, "coupling_taken_at": "Ca_Al–F_O(-2)", "Sommerfeld_factor_at_300_K": 31.0}}, "agreement_between_methods": {"the_level_lies": {"in the gap's upper half": "HSE06, DD-r²SCAN, HISS and r²SCAN"}, "the_lower_barrier_on_the_curves_is": {"the electron's": "HSE06, DD-r²SCAN, HISS and r²SCAN"}, "the_electron's_capture_is": {"not inverted": "HSE06, DD-r²SCAN, HISS and r²SCAN"}, "the_hole's_capture_is": {"inverted": "HSE06, DD-r²SCAN, HISS and r²SCAN"}, "range_of_λ_among_the_hybrids_as_percent_of_its_mean": 10}, "atoms_in_HSE06": {"orbital_that_takes_the_carrier": "By Löwdin's projections at x = 0.5 and one k-point, which can make like atoms differ, it has 36% on Al3 (mostly p), 11% on Al2 (mostly p), 9% on Ca1 (mostly d), 6% on O10 (mostly p) and 6% on Al1 (mostly p), and 3% on the half of the atoms that is furthest from the defect.", "bonds_and_near_distances_that_change_most_Å_from_-1_to_-2": ["Al4–F1 2.714 → 2.032", "O11–Al1 1.839 → 2.002", "O8–Al1 1.873 → 2.002", "Al4–O13 2.000 → 2.113", "Al4–O12 1.980 → 2.091", "F1–Ca1 2.087 → 2.174"], "columns": "atom | place at x = 0, in Å from the defect's middle | move to x = 1, in Å | moments at x = 0 and 1, in μB | Bader charges likewise", "nearest_atoms": ["F1 | -0.25 1.01 -0.04 | 0.37 0.20 0.46 | 0.10 0.00 | -0.96 -0.96", "Ca1 | 0.25 -1.01 0.04 | -0.01 0.08 0.03 | 0.14 0.00 | 1.50 1.48", "Al1 | 0.43 1.84 -1.38 | -0.16 -0.15 0.09 | 0.03 0.00 | 2.59 2.52", "O1 | -0.55 -2.84 -0.53 | 0.02 0.04 0.00 | 0.00 0.00 | -1.68 -1.69", "O2 | 2.27 -0.94 -0.52 | 0.00 0.00 0.00 | 0.00 0.00 | -1.68 -1.68", "Al2 | -2.15 0.31 0.90 | 0.00 0.01 -0.06 | 0.09 0.00 | 2.55 2.51", "O3 | -1.39 1.81 1.77 | -0.09 0.01 0.03 | 0.00 0.00 | -1.72 -1.72", "O4 | -1.23 -1.01 1.77 | 0.01 0.01 0.01 | 0.01 0.00 | -1.70 -1.69", "O5 | -0.40 3.29 -0.52 | -0.06 -0.03 -0.01 | 0.00 0.00 | -1.72 -1.72", "O6 | 1.17 0.22 1.82 | 0.14 -0.09 0.12 | 0.00 0.00 | -1.69 -1.68", "O7 | 1.05 -2.41 1.76 | 0.00 -0.02 0.02 | 0.00 0.00 | -1.69 -1.70", "O8 | 2.07 1.60 -0.52 | 0.06 -0.02 -0.04 | 0.00 0.00 | -1.72 -1.71", "O9 | -2.79 1.56 -0.44 | -0.09 0.06 0.02 | 0.04 0.00 | -1.75 -1.76", "Al3 | -2.07 0.26 -1.82 | 0.10 0.06 0.06 | 0.27 0.00 | 2.10 1.37", "Al4 | 0.33 1.67 2.54 | -0.01 -0.05 -0.13 | 0.00 0.00 | 2.58 2.59", "O10 | -2.86 -1.03 -0.47 | 0.00 0.00 0.01 | 0.09 0.00 | -1.79 -1.76", "O11 | 1.07 2.98 -2.67 | -0.02 -0.05 0.02 | 0.00 0.00 | -1.73 -1.73", "O12 | -0.40 2.94 3.87 | 0.00 0.00 -0.01 | 0.00 0.00 | -1.73 -1.72", "O13 | 1.79 1.70 3.90 | 0.01 0.00 0.01 | 0.00 0.00 | -1.73 -1.72"]}, "curves_in_HSE06": {"columns": "x | Q in u½Å | the cell's energy in eV above its own minimum, of Ca_Al–F_O(-1) | of Ca_Al–F_O(-2). Brackets mark a point that the curve leaves out, as one charge's electrons are changing their state there or before it, and a dash one that wasn't obtained.", "points": ["-1.12 | -4.01 | 2.563 | (4.207)", "-0.79 | -2.81 | 1.361 | (3.058)", "-0.52 | -1.85 | 0.603 | (2.384)", "-0.26 | -0.93 | 0.152 | (1.848)", "0.00 | 0.00 | 0.000 | 1.344", "0.17 | 0.60 | 0.058 | 1.030", "0.33 | 1.19 | 0.226 | 0.725", "0.50 | 1.79 | 0.497 | 0.447", "0.67 | 2.38 | 0.869 | 0.217", "0.83 | 2.98 | 1.346 | 0.059", "1.00 | 3.57 | 1.937 | 0.000", "1.26 | 4.51 | 3.138 | 0.185", "1.46 | 5.21 | 4.339 | 0.649", "1.64 | 5.86 | 5.797 | 1.460", "1.81 | 6.46 | 7.553 | 2.670"]}, "host_crystal": {"primitive_cell_Å": ["-4.7596 0.0000 0.0000", "2.3798 -4.1219 0.0000", "-2.3798 1.3740 4.3321"], "supercell_matrix": [[-2, -3, -1], [0, 2, -1], [3, 0, -1]], "nearest_image_Å": 12.7, "means_over_directions_in_r²SCAN": {"optical_permittivity": 3.1, "static_permittivity": 10.1, "mean_longitudinal_optical_phonon_meV": 108}, "masses_of_one_band_and_valley_in_HSE06": {"electron": {"density_of_states": 0.38, "harmonic_mean": 0.38}, "hole": {"density_of_states": 2.1, "harmonic_mean": 0.9}}}, "notes_on_the_results": {"notes_with_values_in_HSE06_unless_they_name_another_method": ["Ca_Al–F_O(-1) is never the lowest charge (a negative U), by at least 0.49 eV: 0 and -2 are equal at 7.64 eV from the valence band's edge.", "In Ca_Al–F_O(-2), F has left its site.", "In HSE06, DD-r²SCAN, HISS and r²SCAN an atom moves by over 0.6 Å, so one straight vibration describes the change only roughly."]}, "run_times": ["HSE06 relaxation and search for lower electronic states in our DFT code, 3 runs (190 atoms): 25 to 30 s each on one H100.", "HSE06 in our DFT code: both charges' relaxations, the points of both curves, and the searches for lower electronic states (190 atoms): 218 s on one H100.", "HSE06 relaxation of the perfect supercell, and band edges in the primitive cell, in our DFT code (190 atoms): 22 s on one H200.", "HSE06 electron–phonon couplings with the band edges in our DFT code (190 atoms): 100 s on one H100.", "DD-r²SCAN in our DFT code: both charges' relaxations, the points of both curves, and the searches for lower electronic states (190 atoms): 272 s on one H100.", "DD-r²SCAN relaxation of the perfect supercell, and band edges in the primitive cell, in our DFT code (190 atoms): 15 s on one H100.", "HISS in our DFT code: both charges' relaxations, the points of both curves, and the searches for lower electronic states (190 atoms): 292 s on one H100.", "HISS relaxation of the perfect supercell, and band edges in the primitive cell, in our DFT code (190 atoms): 28 s on one H200.", "r²SCAN in our DFT code: both charges' relaxations, the points of both curves, and the searches for lower electronic states (190 atoms): 864 s on 32 vCPUs (Intel Xeon 6975P-C).", "r²SCAN relaxation of the perfect supercell, and band edges in the primitive cell, in our DFT code (190 atoms): 20 s on 32 vCPUs (Intel Xeon)."]}